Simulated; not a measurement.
{"formula": "La2NiGe", "space_group": "Pnma", "property": "relaxed structure and formation energy", "method": {"name": "r²SCAN", "program": "dft", "known_error": "On alloys and other crystals with few anions or none in our tests, it missed measured formation enthalpies by 0.05 eV per atom and volumes by 1.5% on average. Its competing phases and elements may have used any of our builds. Put on one zero, their energies agreed within 0.13 meV per atom in nine of ten, but about one magnetic run in fifty ended in another state."}, "notes": ["A learned potential took the relaxation's first steps, and DFT finished it. No distortion of lower symmetry was looked for, except any that an order of spins or orbitals brings, so the crystal may be unstable against one.", "The hull is built from a list of measured and predicted phases of these elements, in the same method. Most of those were relaxed by a learned potential and then loosely by DFT, which in a few left the potential's cell as it was.", "In our tests the cohesive energies of 22 transition metals missed by 0.4 eV per atom on average, and a compound carries its elements' errors in proportion.", "The states at the Fermi level are averaged over about 0.1 eV.", "A label such as La1 counts that element's sites, in the structure's order.", "The formation energy is relative to double hcp La, ferromagnetic fcc Ni and diamond Ge."], "values": {"formation_energy_eV_per_atom": -0.686, "energy_above_hull_meV_per_atom": 1, "cohesive_energy_eV_per_atom": 4.78, "band_gap_eV": 0.0, "states_at_fermi_level_per_eV_per_atom": 0.58, "unenhanced_sommerfeld_coefficient_mJ_per_K2_per_mol_of_atoms": 1.38, "density_g_per_cm3": 6.7, "volume_Å3_per_atom": 25.33, "magnetic_order": "none", "dimensions_of_bonding": 3, "is_polar": false, "nearest_neighbours_Å": {"Ni–Ge": 2.53, "La–Ni": 2.77}, "neighbours": {"La1": "3 Ni (1 at 2.77 and 2 at 2.99 Å), 4 Ge at 3.22 Å and 5 La (1 at 3.42, 2 at 3.85 and 2 at 3.98 Å)", "La2": "3 Ni (2 at 2.94 and 1 at 3.03 Å), 4 Ge (2 at 3.21, 1 at 3.34 and 1 at 3.47 Å) and 5 La (1 at 3.42, 2 at 3.85 and 2 at 3.98 Å)", "Ni": "1 Ge at 2.53 Å, 2 Ni at 2.63 Å and 6 La at 2.77 to 3.03 Å", "Ge": "1 Ni at 2.53 Å and 8 La at 3.21 to 3.47 Å"}, "lowest_mixture_of_other_formulas": [{"formula": "La11Ni4Ge6", "space_group": "C2/m", "share_of_atoms": 0.875, "formation_energy_eV_per_atom": -0.745, "structure_is_from": "the Materials Project"}, {"formula": "La7Ni16", "space_group": "I-42m", "share_of_atoms": 0.106, "formation_energy_eV_per_atom": -0.278, "structure_is_from": "the Materials Project"}, {"formula": "LaNi", "space_group": "Cmcm", "share_of_atoms": 0.018, "formation_energy_eV_per_atom": -0.264, "structure_is_from": "the Materials Project"}], "energy_above_that_mixture_meV_per_atom": 1}, "structure": {"cell": {"a": 8.099, "b": 4.447, "c": 11.254}, "sites": [["La", "4c", 0.0454, 0.25, 0.2027], ["La", "4c", 0.2951, 0.25, 0.9575], ["Ni", "4c", 0.4213, 0.25, 0.5264], ["Ge", "4c", 0.172, 0.25, 0.6622]], "relaxed_in": "r²SCAN", "before_relaxation": {"source": "a guess, made by putting other elements into another crystal's structure, and relaxing or resizing it with learned potentials", "space_group": "Pnma", "cell": {"a": 8.068, "b": 4.414, "c": 11.407}, "sites": [["La", "4c", 0.0394, 0.25, 0.2043], ["La", "4c", 0.2933, 0.25, 0.9593], ["Ni", "4c", 0.4191, 0.25, 0.5261], ["Ge", "4c", 0.1739, 0.25, 0.6613]]}}, "notes_on_the_results": {"notes": ["Learned potentials relaxed some other structures of this formula and put them higher, and DFT didn't calculate them. The nearest is in space group P2_1/m, and is estimated to lie about 70 meV per atom higher.", "The relaxed crystal is itself among the listed phases, one built by analogy with a form of La₂NiBi.", "No lower state came from starting with parallel or opposed spins."]}, "run_times": {"relaxation_and_ground_state": ["The learned potential PET-OMat, first guess at the structure, which DFT may not use (16 atoms): 10 s on 4 vCPUs (AMD EPYC).", "r²SCAN single point, 2 runs (16 atoms): 25 s (96 k-points, light settings) and 75 s (30 k-points, spin-polarised) on 4 vCPUs (AMD EPYC).", "r²SCAN single point, 11 runs (16 atoms): from 16 s to 33 s (both of those: 96 k-points, spin-polarised, light settings) on 16 vCPUs (AMD EPYC), summing to 4.0 min.", "r²SCAN relaxation (16 atoms, 120 k-points, 6 steps): 22 s on 16 vCPUs (AMD EPYC).", "r²SCAN single point with band energies (16 atoms, 120 k-points, bands at 135 k-points): 34 s on 16 vCPUs (AMD EPYC).", "Together these used 87 vCPU-minutes."]}}